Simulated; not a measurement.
{"formula": "Ag2HgSiTeSe3", "space_group": "Cm", "property": "band gap", "method": {"name": "HSE06, without phonons or spin–orbit coupling, but for the values that name the coupling", "program": "dft", "known_error": "In our tests on 80 compounds of Cu or Ag, HSE06 missed the measured gap by 0.35 eV on average, and was usually too narrow."}, "notes": ["HSE06's band edges were sought on its k-mesh, at points where the ground state's bands lie at or near their edges, and where its own levels pointed to a narrower gap. So a place that symmetry doesn't fix is usually taken from those bands, and is only rough.", "The change that spin–orbit coupling makes to the gap is from HSE06 made self-consistent with it.", "Coordinates of k are in the reciprocal axes of the conventional cell.", "The remaining notes are on the crystal's structure and ground state.", "The ground state's two gaps alone don't show whether spin–orbit coupling has inverted the bands."], "caution": "The crystal's structure or ground state is in some doubt; see the notes after the results.", "structure": {"cell": {"a": 8.509, "b": 8.257, "c": 7.28, "beta": 124.3}, "sites": [["Ag", "4b", 0, 0.2204, 0], ["Hg", "2a", 0.4356, 0, 0.49], ["Si", "2a", 0.9456, 0, 0.4788], ["Te", "2a", 0.3037, 0, 0.7593], ["Se", "2a", 0.8285, 0, 0.6919], ["Se", "4b", 0.3621, 0.2785, 0.2512]], "relaxed_in": "r²SCAN+rVV10", "starting_structure": "a calculated one from the Open Quantum Materials Database"}, "values": {"band_gap_eV": 0.8, "gap_type": "indirect", "valence_top_at": "near k = (0.85, 0, −0.27)", "conduction_bottom_at": "Γ", "least_direct_gap_eV": 0.86, "least_direct_gap_at": "Γ", "band_gap_with_spin_orbit_eV": 0.79, "gap_type_with_spin_orbit": "direct, or nearly so", "least_direct_gap_with_spin_orbit_eV": 0.79}, "ground_state": {"method": "r²SCAN+rVV10", "program": "dft", "energy_above_hull_meV_per_atom": 51, "band_gap_eV": 0.3, "band_gap_with_spin_orbit_eV": 0.29, "magnetic_order": "none"}, "notes_on_the_results": {"notes": ["The remaining notes are on the crystal's structure and ground state.", "The crystal's relaxation moved far from the starting structure."]}, "run_times": {"this_property": ["HSE06 single point with band energies, 4 runs (8 atoms, bands at 5 k-points): from 1.8 min (45 k-points) to 2.8 min (75 k-points) on 16 vCPUs (AMD EPYC), summing to 8.8 min.", "HSE06 single point, 2 runs (8 atoms): 79 s (45 k-points) and 1.8 min (75 k-points) on 16 vCPUs (AMD EPYC).", "HSE06+SOC single point with band energies, 2 runs (8 atoms, 45 k-points): 9.0 min (bands at 1 k-point) and 11 min (bands at 5 k-points) on 16 vCPUs (AMD EPYC).", "Together these used 8.5 vCPU-hours."]}}